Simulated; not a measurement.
{"material": "YOI on PbBi₂Te₄", "family": "wide-gap monolayers on semiconducting ones", "design": {"first": "PbBi2Te4", "second": "YOI"}, "what": "The band offsets of one monolayer on another. The barrier for an electron is the second sheet's conduction edge less the first's, and for a hole the first's valence edge less the second's. Where a sheet's two faces are of different elements, the one named last faces the other sheet. A polar sheet's free structure may be given either way up. No sheet's stability was tested. Structures are Cartesian, in Å.", "method": "The programs are VASP 6.6.1 (our patched build r9) and our DFT code, both without spin polarisation. Each free sheet is relaxed in r²SCAN+rVV10 in VASP, within its structure type, after a rough relaxation in PBEsol. Its band edges against the vacuum are from HSE06 in VASP, plus a shift by spin–orbit coupling. Its r²SCAN edges, which are given for comparison, are also VASP's, without the coupling. For PbBi₂Te₄, the spin–orbit shift is the difference between HSE06's bands with and without the coupling, in our DFT code. That sheet's bands are then interpolated onto a finer k-mesh, with the help of r²SCAN's bands with the coupling, also from our DFT code. For YOI, the spin–orbit shift is from r²SCAN in VASP. A slightly strained common cell gives the spacing, the binding and the dipole that joining makes, which is added to the offsets. The stack is relaxed in r²SCAN+rVV10 in VASP, with no dipole correction, and then in our DFT code, with a dipole correction, to forces of 0.03 eV/Å. Its binding and dipole are from single points in r²SCAN+rVV10 in our DFT code, with a dipole correction and without spin–orbit coupling. The common cell stands for a twisted or incommensurate stack, on which the spacing and binding depend. The sheets' mixing of states and screening of each other are left out, as are excitons, and an alloy is one ordered cell. The check against measurements used only VASP, with spin–orbit shifts from r²SCAN, so the steps in our DFT code are untested against measurement.", "check_against_measurements": {"summary": "No barrier for electrons was scored against a measurement in this family. Five between dichalcogenides of Mo, W or Pt were missed by 0.07 eV on average (Baranowski 2017, Li 2021, Catanzaro 2023, Zhao 2024, Zhang 2025). The one that was found for another sheet, from MoS₂ into BN, is converted from two measurements for holes that disagree (Xing 2020, Huberich 2026), and the calculation is 1.3 eV under their mean. The barrier for holes failed its check, mostly through doubtful measurements that it missed by up to 2.8 eV, as from WSe₂ into SnS₂ (Zribi 2019). It was 0.4 to 0.5 eV too small into BN from three dichalcogenides (Ulstrup 2019, Sushko 2020, Magorrian 2022), and 0.4 too large from MoSe₂ into PbI₂ (Xiao 2020). From WS₂ into GaS it is 0.97 eV, against 0.58 for stoichiometric GaS and 0.92 for a sulphur-poor film (Lu 2021). The least change below is a guess from those misses. No binding energy was checked.", "properties": {"barrier for electrons": {"bar": "unchecked", "least_change_taken_as_resolved": "1.3 eV"}}, "failed": {"barrier for holes": "an error in a change of 1.12 eV, against a bar of 0.35 and 1.07 for predicting no change, mostly through three doubtful measurements among nine"}}, "first": {"name": "PbBi2Te4", "formula": "PbBi2Te4", "structure_type": "seven planes, like GeBi₂Te₄", "edges_against_the_facing_vacuum_eV": {"r2SCAN": {"valence": -5.625, "conduction": -4.274}, "HSE06": {"valence": -5.757, "conduction": -4.276}, "HSE06_with_spin_orbit_shift": {"valence": -5.534, "conduction": -5.085}}, "edges_in_this_cell's_zone": ["0.12 Å⁻¹ from Γ", "Γ"], "gap_eV": 0.449, "least_direct_gap_eV": 0.602, "vacuum_rise_from_far_to_facing_side_eV": 0.0, "before_relaxing": {"symbols": ["Bi", "Te", "Te", "Pb", "Te", "Bi", "Te"], "cell": [[4.467684, -0.0, 0.0], [-2.233842, 3.869128, 0.0], [0.0, 0.0, 25.323528]], "positions": [[0.0, -0.0, 16.65275], [0.0, 2.579418, 14.619537], [2.233842, 1.289709, 18.323528], [2.233842, 1.289709, 12.661764], [0.0, 0.0, 10.703991], [0.0, 2.579418, 8.670778], [2.233842, 1.289709, 7.0]]}, "relaxed": {"symbols": ["Bi", "Te", "Te", "Pb", "Te", "Bi", "Te"], "cell": [[4.429005, 0.0, 0.0], [-2.214503, 3.835631, 0.0], [0.0, 0.0, 25.330709]], "positions": [[2.214503, 3.835631, 16.651741], [0.0, 2.557087, 14.618971], [2.214503, 1.278544, 18.330709], [2.214503, 1.278544, 12.665354], [4.429005, 0.0, 10.711737], [0.0, 2.557087, 8.678968], [2.214503, 1.278544, 7.0]]}}, "second": {"name": "YOI", "formula": "YOI", "structure_type": "square, like PbFCl", "edges_against_the_facing_vacuum_eV": {"r2SCAN": {"valence": -6.577, "conduction": -2.578}, "HSE06": {"valence": -6.907, "conduction": -2.364}, "HSE06_with_spin_orbit_shift": {"valence": -6.81, "conduction": -2.367}}, "edges_in_this_cell's_zone": ["Γ", "0.94 Å⁻¹ from Γ"], "gap_eV": 4.443, "least_direct_gap_eV": 4.685, "vacuum_rise_from_far_to_facing_side_eV": 0.0, "before_relaxing": {"symbols": ["I", "Y", "O", "O", "Y", "I"], "cell": [[3.876, 0.0, 0.0], [0.0, 3.876, 0.0], [0.0, 0.0, 19.9368]], "positions": [[0.0, 1.938, 7.0], [1.938, 0.0, 8.76], [0.0, 0.0, 9.9684], [1.938, 1.938, 9.9684], [0.0, 1.938, 11.1768], [1.938, 0.0, 12.9368]]}, "relaxed": {"symbols": ["I", "Y", "O", "O", "Y", "I"], "cell": [[3.919429, 0.0, 0.0], [0.0, 3.919429, 0.0], [0.0, 0.0, 19.988968]], "positions": [[0.0, 1.959714, 7.0], [1.959714, 0.0, 8.905101], [0.0, 0.0, 9.994484], [1.959714, 1.959714, 9.994484], [0.0, 1.959714, 11.083866], [1.959714, 0.0, 12.988968]]}}, "alignment": "type I, with both carriers lowest in PbBi₂Te₄", "barriers_from_first_into_second_eV": {"electron": 2.614, "hole": 1.38}, "stack": {"principal_strains": [[0.011, -0.0172], [0.0181, -0.0106]], "spacing_A": 3.717, "rigid_binding_meV_per_A2": 11.64, "rise_of_second_sheet_by_the_dipole_eV": -0.104, "before_relaxing": {"symbols": ["Bi", "Te", "Te", "Pb", "Te", "Bi", "Te", "Bi", "Te", "Te", "Pb", "Te", "Bi", "Te", "Bi", "Te", "Te", "Pb", "Te", "Bi", "Te", "Bi", "Te", "Te", "Pb", "Te", "Bi", "Te", "Bi", "Te", "Te", "Pb", "Te", "Bi", "Te", "Bi", "Te", "Te", "Pb", "Te", "Bi", "Te", "Bi", "Te", "Te", "Pb", "Te", "Bi", "Te", "Bi", "Te", "Te", "Pb", "Te", "Bi", "Te", "Bi", "Te", "Te", "Pb", "Te", "Bi", "Te", "Bi", "Te", "Te", "Pb", "Te", "Bi", "Te", "Bi", "Te", "Te", "Pb", "Te", "Bi", "Te", "I", "Y", "O", "O", "Y", "I", "I", "Y", "O", "O", "Y", "I", "I", "Y", "O", "O", "Y", "I", "I", "Y", "O", "O", "Y", "I", "I", "Y", "O", "O", "Y", "I", "I", "Y", "O", "O", "Y", "I", "I", "Y", "O", "O", "Y", "I", "I", "Y", "O", "O", "Y", "I", "I", "Y", "O", "O", "Y", "I", "I", "Y", "O", "O", "Y", "I", "I", "Y", "O", "O", "Y", "I", "I", "Y", "O", "O", "Y", "I"], "cell": [[11.738183, 0.0, 0.0], [0.417783, 15.818515, 0.0], [0.0, 0.0, 34.946677]], "positions": [[5.601399, 10.066328, 16.651741], [8.103977, 10.545677, 14.618971], [6.376105, 12.463072, 18.330709], [6.376105, 12.463072, 12.665354], [4.648233, 14.380468, 10.711737], [8.103977, 10.545677, 8.678968], [6.376105, 12.463072, 7.0], [6.554566, 5.752188, 16.651741], [9.057144, 6.231537, 14.618971], [7.329271, 8.148932, 18.330709], [7.329271, 8.148932, 12.665354], [5.6014, 10.066328, 10.711737], [9.057144, 6.231537, 8.678968], [7.329271, 8.148932, 7.0], [7.507732, 1.438047, 16.651741], [10.010311, 1.917396, 14.618971], [8.282438, 3.834791, 18.330709], [8.282438, 3.834791, 12.665354], [6.554567, 5.752187, 10.711737], [10.010311, 1.917396, 8.678968], [8.282438, 3.834791, 7.0], [1.370949, 11.504375, 16.651741], [3.873527, 11.983724, 14.618971], [2.145655, 13.901119, 18.330709], [2.145655, 13.901119, 12.665354], [-0.0, 0.0, 10.711737], [3.873527, 11.983724, 8.678968], [2.145655, 13.901119, 7.0], [2.324116, 7.190234, 16.651741], [4.826694, 7.669583, 14.618971], [3.098821, 9.586979, 18.330709], [3.098821, 9.586979, 12.665354], [1.37095, 11.504375, 10.711737], [4.826694, 7.669583, 8.678968], [3.098821, 9.586979, 7.0], [3.277282, 2.876094, 16.651741], [5.779861, 3.355443, 14.618971], [4.051988, 5.272838, 18.330709], [4.051988, 5.272838, 12.665354], [2.324117, 7.190234, 10.711737], [5.779861, 3.355443, 8.678968], [4.051988, 5.272838, 7.0], [4.648232, 14.380469, 16.651741], [7.150811, 14.859818, 14.618971], [5.005155, 0.958698, 18.330709], [5.005155, 0.958698, 12.665354], [3.277283, 2.876094, 10.711737], [7.150811, 14.859818, 8.678968], [5.005155, 0.958698, 7.0], [9.831849, 8.628281, 16.651741], [0.596244, 9.10763, 14.618971], [10.606555, 11.025026, 18.330709], [10.606555, 11.025026, 12.665354], [8.878683, 12.942421, 10.711737], [0.596244, 9.10763, 8.678968], [10.606555, 11.025026, 7.0], [10.785016, 4.314141, 16.651741], [1.549411, 4.79349, 14.618971], [11.559721, 6.710885, 18.330709], [11.559721, 6.710885, 12.665354], [9.83185, 8.628281, 10.711737], [1.549411, 4.79349, 8.678968], [11.559721, 6.710885, 7.0], [-1e-06, 0.0, 16.651741], [2.502578, 0.479349, 14.618971], [0.774705, 2.396745, 18.330709], [0.774705, 2.396745, 12.665354], [10.785017, 4.31414, 10.711737], [2.502578, 0.479349, 8.678968], [0.774705, 2.396745, 7.0], [8.878682, 12.942422, 16.651741], [11.381261, 13.421771, 14.618971], [9.653388, 15.339166, 18.330709], [9.653388, 15.339166, 12.665354], [7.507733, 1.438047, 10.711737], [11.381261, 13.421771, 8.678968], [9.653388, 15.339166, 7.0], [2.579701, 12.033886, 27.946677], [0.571114, 10.056572, 26.041576], [0.623337, 12.033886, 24.952193], [2.527478, 10.056572, 24.952193], [2.579701, 12.033886, 23.862811], [0.571114, 10.056572, 21.957709], [6.492428, 12.033886, 27.946677], [4.483842, 10.056572, 26.041576], [4.536065, 12.033886, 24.952193], [6.440206, 10.056572, 24.952193], [6.492428, 12.033886, 23.862811], [4.483842, 10.056572, 21.957709], [10.405156, 12.033886, 27.946677], [8.39657, 10.056572, 26.041576], [8.448793, 12.033886, 24.952193], [10.352933, 10.056572, 24.952193], [10.405156, 12.033886, 23.862811], [8.39657, 10.056572, 21.957709], [2.475255, 8.079258, 27.946677], [0.466669, 6.101944, 26.041576], [0.518892, 8.079258, 24.952193], [2.423032, 6.101944, 24.952193], [2.475255, 8.079258, 23.862811], [0.466669, 6.101944, 21.957709], [6.387983, 8.079258, 27.946677], [4.379396, 6.101944, 26.041576], [4.431619, 8.079258, 24.952193], [6.33576, 6.101944, 24.952193], [6.387983, 8.079258, 23.862811], [4.379396, 6.101944, 21.957709], [10.300711, 8.079258, 27.946677], [8.292124, 6.101944, 26.041576], [8.344347, 8.079258, 24.952193], [10.248488, 6.101944, 24.952193], [10.300711, 8.079258, 23.862811], [8.292124, 6.101944, 21.957709], [2.370809, 4.124629, 27.946677], [0.362223, 2.147315, 26.041576], [0.414446, 4.124629, 24.952193], [2.318586, 2.147315, 24.952193], [2.370809, 4.124629, 23.862811], [0.362223, 2.147315, 21.957709], [6.283537, 4.124629, 27.946677], [4.274951, 2.147315, 26.041576], [4.327174, 4.124629, 24.952193], [6.231314, 2.147315, 24.952193], [6.283537, 4.124629, 23.862811], [4.274951, 2.147315, 21.957709], [10.196265, 4.124629, 27.946677], [8.187679, 2.147315, 26.041576], [8.239901, 4.124629, 24.952193], [10.144042, 2.147315, 24.952193], [10.196265, 4.124629, 23.862811], [8.187679, 2.147315, 21.957709], [2.266363, 0.17, 27.946677], [0.67556, 14.011201, 26.041576], [0.31, 0.17, 24.952193], [2.631924, 14.011201, 24.952193], [2.266363, 0.17, 23.862811], [0.67556, 14.011201, 21.957709], [6.179091, 0.17, 27.946677], [4.588288, 14.011201, 26.041576], [4.222728, 0.17, 24.952193], [6.544651, 14.011201, 24.952193], [6.179091, 0.17, 23.862811], [4.588288, 14.011201, 21.957709], [10.091819, 0.17, 27.946677], [8.501016, 14.011201, 26.041576], [8.135456, 0.17, 24.952193], [10.457379, 14.011201, 24.952193], [10.091819, 0.17, 23.862811], [8.501016, 14.011201, 21.957709]]}, "relaxed": {"symbols": ["Bi", "Te", "Te", "Pb", "Te", "Bi", "Te", "Bi", "Te", "Te", "Pb", "Te", "Bi", "Te", "Bi", "Te", "Te", "Pb", "Te", "Bi", "Te", "Bi", "Te", "Te", "Pb", "Te", "Bi", "Te", "Bi", "Te", "Te", "Pb", "Te", "Bi", "Te", "Bi", "Te", "Te", "Pb", "Te", "Bi", "Te", "Bi", "Te", "Te", "Pb", "Te", "Bi", "Te", "Bi", "Te", "Te", "Pb", "Te", "Bi", "Te", "Bi", "Te", "Te", "Pb", "Te", "Bi", "Te", "Bi", "Te", "Te", "Pb", "Te", "Bi", "Te", "Bi", "Te", "Te", "Pb", "Te", "Bi", "Te", "I", "Y", "O", "O", "Y", "I", "I", "Y", "O", "O", "Y", "I", "I", "Y", "O", "O", "Y", "I", "I", "Y", "O", "O", "Y", "I", "I", "Y", "O", "O", "Y", "I", "I", "Y", "O", "O", "Y", "I", "I", "Y", "O", "O", "Y", "I", "I", "Y", "O", "O", "Y", "I", "I", "Y", "O", "O", "Y", "I", "I", "Y", "O", "O", "Y", "I", "I", "Y", "O", "O", "Y", "I", "I", "Y", "O", "O", "Y", "I"], "cell": [[11.738183, 0.0, 0.0], [0.417783, 15.818515, 0.0], [0.0, 0.0, 35.137116]], "positions": [[5.463811, 10.099448, 16.768884], [7.963061, 10.56728, 14.710613], [6.246808, 12.516747, 18.451992], [6.252637, 12.444024, 12.73976], [4.533876, 14.32991, 10.764855], [7.995302, 10.458608, 8.730301], [6.268989, 12.359547, 7.049535], [6.411012, 5.795647, 16.741466], [8.92129, 6.260002, 14.69694], [7.169497, 8.197529, 18.458281], [7.200127, 8.141454, 12.732641], [5.477317, 10.019167, 10.770243], [8.958048, 6.142043, 8.722331], [7.226916, 8.046064, 7.045094], [7.392747, 1.480631, 16.726809], [9.898186, 1.924741, 14.680121], [8.145035, 3.900697, 18.410302], [8.174673, 3.820762, 12.718654], [6.447588, 5.711105, 10.765787], [9.914626, 1.828671, 8.722882], [8.18901, 3.729569, 7.040133], [1.236555, 11.542788, 16.740452], [3.744121, 11.971501, 14.698183], [2.041714, 13.968458, 18.394364], [2.026893, 13.862725, 12.73067], [-0.10547, -0.055802, 10.75844], [3.761165, 11.899137, 8.732813], [2.042219, 13.795254, 7.045113], [2.171871, 7.230376, 16.719054], [4.693482, 7.679787, 14.703364], [2.941874, 9.626846, 18.426479], [2.970564, 9.560837, 12.734953], [1.247499, 11.444162, 10.765663], [4.722237, 7.584353, 8.727101], [2.994477, 9.482904, 7.046209], [3.157885, 2.908827, 16.68037], [5.678751, 3.366157, 14.67716], [3.887837, 5.297722, 18.38642], [3.941473, 5.253411, 12.725069], [2.20766, 7.138018, 10.76446], [5.682609, 3.270035, 8.723693], [3.959772, 5.17055, 7.040949], [4.541972, 14.405761, 16.72196], [7.04606, 14.863989, 14.686926], [4.883651, 1.001485, 18.387617], [4.902537, 0.932742, 12.729574], [3.175262, 2.826589, 10.760535], [7.045061, 14.776525, 8.72936], [4.910242, 0.85616, 7.042966], [9.674949, 8.683022, 16.751852], [0.449552, 9.114125, 14.706892], [10.472956, 11.102101, 18.448372], [10.473187, 11.002488, 12.733572], [8.761763, 12.891479, 10.767669], [0.490222, 9.016716, 8.727255], [10.498658, 10.916579, 7.046645], [10.63781, 4.369696, 16.699515], [1.42458, 4.797137, 14.67769], [11.393521, 6.783785, 18.399612], [11.434871, 6.692428, 12.720541], [9.710645, 8.57962, 10.767343], [1.451926, 4.704066, 8.721658], [11.461813, 6.603798, 7.039479], [12.039535, 15.860223, 16.703876], [2.393205, 0.459734, 14.669066], [0.654576, 2.473502, 18.34816], [0.668328, 2.365303, 12.718058], [10.683382, 4.265282, 10.758405], [2.400352, 0.394126, 8.726445], [0.681381, 2.289775, 7.037753], [8.755995, 12.986401, 16.763217], [11.252118, 13.417259, 14.698436], [9.550161, 15.424632, 18.418582], [9.541403, 15.313461, 12.726476], [7.40726, 1.392597, 10.762477], [11.274516, 13.3337, 8.73019], [9.55249, 15.231715, 7.044284], [2.703283, 12.058887, 28.078291], [0.698782, 10.080154, 26.177636], [0.747536, 12.053716, 25.102567], [2.657075, 10.084324, 25.090572], [2.703895, 12.061443, 24.016488], [0.714871, 10.044459, 22.104053], [6.614461, 12.061427, 28.079345], [4.613407, 10.087612, 26.179497], [4.660283, 12.063981, 25.100976], [6.570026, 10.084206, 25.094458], [6.617507, 12.059691, 24.014395], [4.64162, 10.144139, 22.114181], [10.52801, 12.04823, 28.079319], [8.525637, 10.079526, 26.178584], [8.57169, 12.054054, 25.106131], [10.481599, 10.076656, 25.089501], [10.526389, 12.055436, 24.018297], [8.535744, 10.053234, 22.110454], [2.606465, 8.112664, 28.083531], [0.596043, 6.13002, 26.192511], [0.649645, 8.101699, 25.105795], [2.557726, 6.13143, 25.113741], [2.609427, 8.103009, 24.027159], [0.65589, 6.073117, 22.146499], [6.52153, 8.109181, 28.081887], [4.515753, 6.134752, 26.19226], [4.565969, 8.112152, 25.11299], [6.471604, 6.13054, 25.100698], [6.520737, 8.107047, 24.020306], [4.561273, 6.206481, 22.148802], [10.4316, 8.100916, 28.079816], [8.424074, 6.128097, 26.185512], [8.477906, 8.101551, 25.103554], [10.380538, 6.124749, 25.099163], [10.432494, 8.099033, 24.017501], [8.46776, 6.096525, 22.106581], [2.500441, 4.153537, 28.095071], [0.484242, 2.167477, 26.2029], [0.540516, 4.146556, 25.132106], [2.443986, 2.171678, 25.120939], [2.499347, 4.149482, 24.051421], [0.462066, 2.134235, 22.185378], [6.413504, 4.15249, 28.088415], [4.404098, 2.172833, 26.195669], [4.460914, 4.156212, 25.124932], [6.355581, 2.172531, 25.100428], [6.411233, 4.151551, 24.029206], [4.371781, 2.259704, 22.139016], [10.320215, 4.147423, 28.091067], [8.308185, 2.168696, 26.192355], [8.367219, 4.146474, 25.112335], [10.264171, 2.166865, 25.115882], [10.326911, 4.14299, 24.038097], [8.293614, 2.124233, 22.123438], [2.388772, 0.190688, 28.089997], [0.79592, 14.027207, 26.188228], [0.429819, 0.188722, 25.128497], [2.752808, 14.034438, 25.098149], [2.38531, 0.198548, 24.039418], [0.739221, 14.014125, 22.140311], [6.298043, 0.195431, 28.085957], [4.711158, 14.035375, 26.182671], [4.346422, 0.198705, 25.112396], [6.663506, 14.035508, 25.093869], [6.300131, 0.195582, 24.023159], [4.665136, 14.106022, 22.102148], [10.208239, 0.185275, 28.090589], [8.618829, 14.029332, 26.185025], [8.252421, 0.189407, 25.115408], [10.574475, 14.027995, 25.104884], [10.212106, 0.190273, 24.038967], [8.576044, 13.991071, 22.122255]]}}, "run_times": ["HSE06 bands of a free sheet in our DFT code, on 12×12 k-points (7 atoms): 84 s on 16 vCPUs (Intel Xeon).", "HSE06 bands of a free sheet with spin–orbit coupling in our DFT code, on 12×12 k-points (7 atoms): 1,118 s on 16 vCPUs (Intel Xeon).", "r²SCAN bands of a free sheet with spin–orbit coupling in our DFT code, on 24×24 k-points (7 atoms): 52 s on 16 vCPUs (Intel Xeon).", "relaxation in r²SCAN+rVV10, in our DFT code (149 atoms): 373 s on 32 vCPUs (Intel Xeon).", "single point in r²SCAN+rVV10, in our DFT code (149 atoms): 84 s on 32 vCPUs (AMD EPYC).", "single point in r²SCAN+rVV10, in our DFT code, 2 runs (72 to 77 atoms): 62 to 84 s each on 16 vCPUs (AMD EPYC)."]}